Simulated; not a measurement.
{"formula": "CoPd2", "space_group": "Pnma", "property": "relaxed structure and formation energy", "method": {"name": "r²SCAN", "program": "dft", "known_error": "On magnetic metals in our tests, it missed measured formation enthalpies by 0.08 eV per atom and volumes by 2% on average. Its competing phases and elements may have used any of our builds. Put on one zero, their energies agreed within 0.13 meV per atom in nine of ten, but about one magnetic run in fifty ended in another state."}, "notes": ["A learned potential took the relaxation's first steps, and DFT finished it. No distortion of lower symmetry was looked for, except any that an order of spins or orbitals brings, so the crystal may be unstable against one.", "The hull is built from a list of measured and predicted phases of these elements, in the same method. Most of those were relaxed by a learned potential and then loosely by DFT, which in a few left the potential's cell as it was.", "In our tests the cohesive energies of 22 transition metals missed by 0.4 eV per atom on average, and a compound carries its elements' errors in proportion.", "The states at the Fermi level are averaged over about 0.1 eV.", "A label such as Pd1 counts that element's sites, in the structure's order.", "The formation energy is relative to ferromagnetic fcc Co (lower in r²SCAN than its usual form) and fcc Pd (ferromagnetic in r²SCAN, unlike the real metal; the moments lower that metal by about 10 meV per Pd atom).", "r²SCAN puts the magnetic metals Cr, Fe and Co too low in energy beside many of their compounds, so one that has been made can seem unstable, most of all where that element is among its competing phases. In our tests, the formation energies of CoSb, Co₂P, Zr₂Co, HfCo₂, FeGe, FeSi and Cr₃Si lay about 0.1 to 0.2 eV per atom above measured ones, but those of Pt's alloys with Cr or Fe (CrPt₃, FePt, FePt₃ and Fe₃Pt) lay about as far below.", "r²SCAN can give a metal moments that are too large, or that the real one lacks, and can choose the wrong order."], "structure": {"cell": {"a": 5.457, "b": 3.774, "c": 8.128}, "sites": [["Co", "4c", 0.1279, 0.25, 0.0843], ["Pd", "4c", 0.1039, 0.25, 0.7591], ["Pd", "4c", 0.1396, 0.25, 0.4218]], "relaxed_in": "r²SCAN", "before_relaxation": {"source": "a calculated one from the Alexandria database", "space_group": "Pnma", "cell": {"a": 5.462, "b": 3.806, "c": 8.156}, "sites": [["Co", "4c", 0.1149, 0.25, 0.0752], ["Pd", "4c", 0.1157, 0.25, 0.7557], ["Pd", "4c", 0.1344, 0.25, 0.4198]]}}, "values": {"formation_energy_eV_per_atom": 0.009, "energy_above_hull_meV_per_atom": 33, "cohesive_energy_eV_per_atom": 4.3, "band_gap_eV": 0.0, "states_at_fermi_level_per_eV_per_atom": 0.6, "unenhanced_sommerfeld_coefficient_mJ_per_K2_per_mol_of_atoms": 1.42, "density_g_per_cm3": 10.78, "volume_Å3_per_atom": 13.95, "magnetic_order": "ferromagnetic", "kind_of_order_is_decided_in_this_method": true, "net_moment_μB_per_formula_unit": 2.79, "dimensions_of_bonding": 3, "is_polar": false, "nearest_neighbours_Å": {"Co–Pd": 2.6}, "neighbours": {"Co": "10 Pd at 2.60 to 2.79 Å and 2 Co at 2.72 Å [cuboctahedron]", "Pd1": "5 Co (2 at 2.60, 1 at 2.65 and 2 at 2.78 Å) and 7 Pd at 2.70 to 2.75 Å [cuboctahedron]", "Pd2": "5 Co at 2.63 to 2.79 Å and 7 Pd (2 at 2.70, 4 at 2.74 and 1 at 2.75 Å) [cuboctahedron]"}, "lowest_mixture_of_other_formulas": [{"formula": "CoPd3", "space_group": "P4/mmm", "share_of_atoms": 0.889, "formation_energy_eV_per_atom": -0.019, "structure_is_from": "Alexandria"}, {"formula": "Co", "share_of_atoms": 0.111}], "energy_above_that_mixture_meV_per_atom": 25}, "notes_on_the_results": {"notes": ["The crystal lies 33 meV per atom above another structure of this formula, one from Alexandria in space group I4/mmm. That structure has a formation energy of −0.025 eV per atom and 13.8 Å³ per atom, and is listed with 3 atoms in its primitive cell. On its own mesh of k-points, that structure's gap is zero in r²SCAN.", "The relaxed crystal is itself among the listed phases, one built by analogy with a form of MnPd₂."]}, "run_times": {"relaxation_and_ground_state": ["The learned potential PET-OMat, first guess at the structure, which DFT may not use (12 atoms): 7 s on 4 vCPUs (Intel Xeon).", "r²SCAN single point, 2 runs (12 atoms): 16 s (288 k-points, light settings) and 20 s (48 k-points, spin-polarised) on 4 vCPUs (Intel Xeon).", "r²SCAN single point, 17 runs (spin-polarised): from 9 s (12 atoms, 288 k-points, light settings) to 2.4 min (48 atoms, 72 k-points, light settings) on 16 vCPUs, summing to 15 min.", "r²SCAN relaxation, 4 runs (spin-polarised): from 32 s (12 atoms, 528 k-points, 4 steps) to 60 s (24 atoms, 120 k-points, 7 steps) on 16 vCPUs, summing to 3.1 min.", "r²SCAN single point with band energies (12 atoms, 528 k-points, bands at 240 k-points, spin-polarised): 27 s on 16 vCPUs (AMD EPYC).", "Together these used 5.0 vCPU-hours."]}}